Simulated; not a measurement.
{"formula": "SrP2", "space_group": "P2_1/c", "property": "vacancy", "of": {"defect": "Sr vacancy", "site": ["Sr", "2a", 0, 0, 0], "charge": 0}, "method": {"name": "r²SCAN supercell, relaxed in a fixed cell", "program": "dft", "known_error": "In 25 pure metals the vacancy's energy was 0.3 eV from the measured one on average and up to 1.1 eV off, and five vacancies other than O's in compounds with a gap were 0.2 to 1.1 eV too low; no alloy or metallic compound was checked, and of magnetic compounds only two oxides, whose O vacancies were 0.3 and 0.9 eV too high."}, "notes": ["It is in a supercell of 72 atoms that repeats every 12.3 Å.", "In the compound the chemical potential of Sr is at most its element's, and wherever it is lower, the vacancy costs less by as much.", "This functional tends to spread holes that may really be localised, with a distortion and a deep level, and no starting structure was made to localise a single one.", "Only the neutral defect was calculated, though in a crystal with a gap a charged one may cost less.", "An element's sites are numbered in the order in which the structure lists them."], "caution": "Some of these results are doubtful; see the notes after them.", "structure": {"cell": {"a": 6.152, "b": 11.947, "c": 7.499, "beta": 126.8}, "sites": [["Sr", "2a", 0, 0, 0], ["Sr", "4e", 0.2907, 0.1667, 0.6869], ["P", "4e", 0.1609, 0.6932, 0.3326], ["P", "4e", 0.2912, 0.6319, 0.9345], ["P", "4e", 0.4309, 0.6017, 0.2831]], "relaxed_in": "r²SCAN", "starting_structure": "a calculated one from the Materials Project"}, "values": {"formation_energy_with_its_atom_put_in_its_element_eV": 4.1, "the_same_with_no_atom_moved_eV": 4.28, "element_as": "fcc Sr (space group Fm-3m, ferromagnetic in r²SCAN, unlike the real metal; the moments lower that metal by about 8 meV per Sr atom)", "change_of_net_moment_muB": 0.0}, "ground_state": {"method": "r²SCAN", "program": "dft", "energy_above_hull_meV_per_atom": 0, "magnetic_order": "none"}, "notes_on_the_results": {"notes": ["Of the sites that DFT relaxed, the cheapest is Sr1.", "Relaxing moves the nearest atoms: 6 P by between 0.09 Å inwards and 0.04 Å outwards.", "The crystal's gap in r²SCAN is 1.05 eV, and the vacancy leaves 2.0 holes in the valence band or near it. Electrons or holes crowd the band of so small a cell, and an estimate of that, 0.18 eV, has been taken off the energy. Even so, the vacancy's energy can lie 0.5 eV from a lone one's.", "A learned potential (PET-OMat) gave DFT its first guesses, and found no other low minimum by pushing the atoms around this vacancy. Eight further starting structures for DFT had a new bond between two of the vacancy's anions. Those gave no clearly lower form. Also relaxed: Sr2 from a starting structure with bonded anions, 0.32 eV higher (its largest move is P's 0.36 Å); Sr2 from its first guess, 0.27 eV higher (its largest move is P's 0.37 Å); Sr2 from a starting structure with bonded anions, 0.66 eV higher (its largest move is P's 0.80 Å and its shortest new contact is P–P at 2.41 Å); Sr2 from a starting structure with bonded anions, 0.85 eV higher.", "The remaining notes are on the crystal's structure and ground state.", "At its size, the gap in r²SCAN is typically 20 to 40% too narrow, by our tests, and can be under half the real one."]}, "run_times": {"this_property": ["The learned potential PET-OMat, relaxations of a supercell with a vacancy (71 atoms, 2 defect positions): 58 s on 16 vCPUs (AMD EPYC).", "r²SCAN relaxation in a fixed cell, 16 runs (5 k-points): from 19 s (71 atoms, 5 steps) to 1.8 min (71 atoms, spin-polarised, 6 steps) on 16 vCPUs (AMD EPYC), summing to 15 min.", "r²SCAN single point, 26 runs (71 atoms): from 15 s (5 k-points) to 78 s (12 k-points, spin-polarised) on 16 vCPUs (AMD EPYC), summing to 20 min.", "r²SCAN single point, 2 runs (18 atoms): 11 s (20 k-points) and 16 s (48 k-points) on 4 vCPUs (AMD EPYC).", "Together these used 9.6 vCPU-hours.", "Its runs, timed or not, include those on the perfect crystal, but not any shared ones behind its element's energy."]}}